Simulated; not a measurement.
{"formula": "FeBe2", "space_group": "P6_3/mmc", "property": "magnetocrystalline anisotropy and orbital moments", "method": {"name": "r²SCAN with spin–orbit coupling, in the projected form, by second variation, summed by tetrahedra", "program": "dft", "known_error": "On 20 ferromagnetic metals in our tests, given their measured structures and orders, it had the measured easy direction for 16 and the anisotropy constant within a factor of two for 10, but another order can reverse its sign. r²SCAN has no unique form for spins that can tilt. On 60 random magnets with small cells, in the DFT code but with smearing, older PAW data and coarser k-meshes, the spin–orbit part in its multicollinear form, which we trust less, differed from the projected form's by a median of 21%, and had the other sign for 6. In the projected form, second variation came within 10% of self-consistent runs for 56 of the 58 of those that had both."}, "notes": ["The anisotropy is for 0 K, and includes the dipolar energy. We haven't tested the orbital moments against measurements.", "An element's sites are numbered as they come in the structure.", "The remaining notes are on the crystal's structure and ground state.", "r²SCAN can give a metal moments that are too large, or that the real one lacks, and can choose the wrong order."], "values": {"anisotropy_constant_MJ_per_m3": -0.23, "anisotropy_energy_meV_per_magnetic_atom": -0.038, "easy_plane_at_right_angles_to": "c", "direction_is_clear_of_the_k_point_error": true, "field_that_turns_it_out_of_the_plane_T": 0.61, "spin_magnetisation_T": 0.96, "orbital_moments_μB": {"spins along c": {"Fe": 0.054}, "spins along a": {"Fe": 0.055}}}, "measured": ["Measured: saturation moment per atom 0.65 μB (magnetization).", "Measured: saturation moment per atom 0.6467 μB (5 K, magnetization)."], "structure": {"cell": {"a": 4.191, "c": 6.798}, "sites": [["Fe", "4f", "1/3", "2/3", 0.0616], ["Be", "2a", 0, 0, 0], ["Be", "6h", 0.8296, 0.6592, 0.25]], "relaxed_in": "r²SCAN", "starting_structure": "a measured one from the Crystallography Open Database"}, "ground_state": {"method": "r²SCAN", "program": "dft", "energy_above_hull_meV_per_atom": 0, "magnetic_order": "ferromagnetic"}, "notes_on_the_results": {"notes": ["Spin–orbit coupling is added to the collinear state by second variation. In r²SCAN the spin moments within atomic spheres are Fe 2.39, Be1 −0.07, Be2 −0.06 μB.", "The spins lie in the plane at right angles to c. Along c they cost 0.0376 meV per magnetic atom more, so K = −0.233 MJ/m³, to within about 0.029 from the k-points and how they are summed.", "In meV per magnetic atom, the energy along a less that along c is made of −0.0324 from spin–orbit coupling in second variation with smearing, −0.0067 from removing the smearing and +0.0014 from the dipolar fields between the atoms (without a sample's shape). Half the change in each element's spin–orbit energy is Fe −0.0315, Be +0.0000. That splits what two elements cause together equally between them, and would add up to the first part if second order were exact.", "Orbital moments are means over a site's atoms, projected on orthogonalised (Löwdin) atomic orbitals, in second variation, and positive where parallel to the atom's spin.", "As a magnet it has no easy axis, and so no magnetic hardness.", "The dipolar part is summed over the spin density of the run without spin–orbit coupling. It leaves out each atom's field on itself, taking an atom to be all the points that lie nearest to it. With touching spheres as the atoms, it would be +0.0016 meV per magnetic atom, in place of +0.0014.", "In its projected form, r²SCAN sees the spin density only along the direction that is being tested, so a tilt of the spins away from that direction has no exchange field.", "The finest k-mesh has 3,888 points. The directions' energies are summed on it by tetrahedra, which have no smearing but converge more slowly with the k-mesh. The density, the spin and orbital moments and the elements' shares have a Gaussian smearing of 0.1 eV. The PAW data and the cutoff, of 561 eV, are the defaults of the DFT code."]}, "run_times": {"this_property": ["r²SCAN single point (12 atoms, 486 k-points, spin-polarised): 15 s on 4 vCPUs (Intel Xeon).", "NumPy and SciPy, dipolar sum over the spin density: 7 s on 4 vCPUs (Intel Xeon).", "r²SCAN single point with force-theorem magnetic anisotropy, continued from the converged state (12 atoms, 486 k-points, 3,888-point k-mesh for the non-self-consistent bands, spin-polarised): 2.4 min on 4 vCPUs (Intel Xeon).", "Together these used 11 vCPU-minutes."]}}